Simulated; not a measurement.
{"conductor": "Rh (fcc)", "boundary": "Σ9 (221)[1-10] symmetric tilt boundary", "disorientation_deg": 38.9, "guest": "Ru", "series": ["The resistance that guests add to the Σ9 (221)[1-10] symmetric tilt boundary of Rh (fcc)", "The resistance that Ru adds to conductors' grain boundaries"], "method": "Landauer transmission at zero bias between two semi-infinite perfect crystals, from plane-wave PAW DFT in our DFT code, in r²SCAN, PBEsol and LAK (the meta-GGA of Lebeda, Aschebrock and Kümmel), all on one structure. The junction's potential comes from a slab of 78 atoms, with about 15 Å or more of each crystal, k-points that span 38 Å or more, a Gaussian smearing of 0.1 eV and no search for lower electronic states. Each crystal's potential comes from a bulk run of its own. The plane waves fade out smoothly around 450 eV in r²SCAN, 360 eV in PBEsol and 570 eV in LAK. The conductance per area, G, is averaged over the electrons' energies at 300 K, with the atoms at rest, and is summed over 998 inequivalent k-points in r²SCAN, which the program refined. With G₁ and G₂ the perfect crystals' ballistic conductances, the specific resistance is 1/G − (1/G₁ + 1/G₂)/2, a formula that takes the arriving electrons' directions to be randomised. 1 fΩ m² is 10⁻¹⁵ Ω m². Those sizes and methods are of the cell with 4.62 guests per nm². The clean boundary has the same cutoffs, in its own repeat.", "structure_found_by": "The clean boundary is flat, ordered and at 0 K. 1,850 trials on interatomic potentials, ranked by the learned potential PET-MAD, proposed its forms. r²SCAN relaxed the best in a periodic bicrystal, whose boundaries are about 12 Å apart, and this is the lowest that ended soundly, or the simplest that ties with it. It was then set between two perfect crystals at r²SCAN's lattice, which were held at the offset of that bicrystal's grains, and r²SCAN relaxed the 19 Å between them again, in a slab with about 7 Å or more of each. At 1.15 guests per nm², a learned potential proposed the guest's sites, r²SCAN relaxed 6 of them, and the lowest sound one was taken. Each denser cell starts from that site in a smaller repeat, with no new search, so it needn't be the lowest form at its coverage, and whether it would form wasn't calculated. Every cell was relaxed as a bicrystal with guests at one of its two boundaries, whose grains could part and slide, and then between perfect crystals as the clean one was. The guests are an ordered array, and not a random one. The dilute guest had no moment over 0.1 μB, so no cell has spin.", "tests": "On 15 ordered grain boundaries in 11 conductors, 25 Å of each crystal in the slab changed the resistance by at most 0.5%. Relaxing a region about 10 Å thicker around each of those boundaries changed its resistance by at most 2%. As a second code, SIESTA with TBtrans repeated 200 of our smaller ordered boundaries in PBEsol, on the same structures and by the same formula. Of those, 95 had a guest, and 183 were drawn at random. It gave no result on 2 more. Our DFT code's whole resistance differed from SIESTA's by a median 1.3%, and by at most 20%. In seven null tests, in which the guest was the host's own atom in a shaken supercell, the resistance came within 1.5% of the clean boundary's, and our margin for a real change is twice that. Without the refined run, what the guests add in the main method moved by a median 0.2% of the clean boundary's resistance, and by at most 3%, in 51 cells of 19 cases. A null test at copper's coherent twin was then 3.6% off, so without that run the margin is 7% at a boundary that reflects under a tenth.", "lab_check": "We found no usable measurement of what a known amount of an impurity adds to a boundary's resistance. On elemental metals' clean boundaries this method missed its lab check, as in earlier studies, since real polycrystals resisted up to several times as much.", "the_dilute_site": {"about": "In r²SCAN, PBEsol and RPBE, on r²SCAN's structures, scaled to each method's lattice, at a fixed length and at 0 K. A negative energy favours the boundary over the guest's lowest site in the bulk. In 20 tests, twice the area moved such an energy by about 0.04 eV on average (3 to 6% of the mean size), and by 0.2 eV at most. The lab check above isn't of these energies.", "sort": "in place of Rh", "distance_from_the_boundary's_plane_A": 3.6, "segregation_energy_eV": {"r²SCAN": -0.05, "PBEsol": -0.05, "RPBE": -0.05}}, "by_coverage": [{"guests_per_nm2": 1.15, "guests'_spacing_along_their_rows_and_between_those_A": [9.7, 9.0], "doubts": ["Some of these results are doubtful; see the notes after them."], "results": {"r²SCAN": {"specific_resistance_fOhm_m2": 0.422, "conductance_per_fOhm_m2": 1.155, "perfect_crystal's_ballistic_conductance_per_fOhm_m2": 2.26, "percent_of_channels_reflected": 48.8, "program's_estimate_of_the_k_sum's_error_in_the_conductance_percent": 0.8}, "PBEsol": {"specific_resistance_fOhm_m2": 0.425, "conductance_per_fOhm_m2": 1.148, "perfect_crystal's_ballistic_conductance_per_fOhm_m2": 2.24, "percent_of_channels_reflected": 48.8, "program's_estimate_of_the_k_sum's_error_in_the_conductance_percent": 0.8}, "LAK": {"specific_resistance_fOhm_m2": 0.415, "conductance_per_fOhm_m2": 1.17, "perfect_crystal's_ballistic_conductance_per_fOhm_m2": 2.27, "percent_of_channels_reflected": 48.5, "program's_estimate_of_the_k_sum's_error_in_the_conductance_percent": 0.9}}, "clean_boundary's_specific_resistance_fOhm_m2": {"r²SCAN": 0.404, "PBEsol": 0.407, "LAK": 0.397}, "added_resistance_fOhm_m2": {"r²SCAN": 0.018, "PBEsol": 0.018, "LAK": 0.018}, "added_as_percent_of_the_clean": {"r²SCAN": 5, "PBEsol": 4, "LAK": 5}, "agreement": "All 3 methods with a value have it raise the resistance, by 4% to 5%.", "in_r²SCAN": {"guest's_neighbours_within_1.25_times_its_shortest_bonds_A": {"Rh": [2.66, 2.66, 2.66, 2.67, 2.67, 2.67, 2.67, 2.68, 2.68, 2.68, 2.7, 2.7]}, "widening_over_the_clean_boundary_A": 0.0, "grains'_slide_from_the_start_A": 0.0, "largest_change_in_a_distance_under_3.5_A_from_the_start_A": 0.01, "guest's_Bader_charge_e": 0.27}, "notes_on_the_results": {"doubts": ["In r²SCAN and PBEsol and LAK this cell or the clean one lacks the second, refined self-consistent run, so their difference is less sure."]}}, {"guests_per_nm2": 2.31, "guests'_spacing_along_their_rows_and_between_those_A": [5.4, 8.1], "doubts": ["Some of these results are doubtful; see the notes after them."], "results": {"r²SCAN": {"specific_resistance_fOhm_m2": 0.44, "conductance_per_fOhm_m2": 1.133, "perfect_crystal's_ballistic_conductance_per_fOhm_m2": 2.26, "percent_of_channels_reflected": 49.8, "program's_estimate_of_the_k_sum's_error_in_the_conductance_percent": 0.8}, "PBEsol": {"specific_resistance_fOhm_m2": 0.442, "conductance_per_fOhm_m2": 1.126, "perfect_crystal's_ballistic_conductance_per_fOhm_m2": 2.24, "percent_of_channels_reflected": 49.8, "program's_estimate_of_the_k_sum's_error_in_the_conductance_percent": 0.8}, "LAK": {"specific_resistance_fOhm_m2": 0.432, "conductance_per_fOhm_m2": 1.147, "perfect_crystal's_ballistic_conductance_per_fOhm_m2": 2.27, "percent_of_channels_reflected": 49.6, "program's_estimate_of_the_k_sum's_error_in_the_conductance_percent": 0.8}}, "clean_boundary's_specific_resistance_fOhm_m2": {"r²SCAN": 0.404, "PBEsol": 0.407, "LAK": 0.397}, "added_resistance_fOhm_m2": {"r²SCAN": 0.035, "PBEsol": 0.035, "LAK": 0.035}, "added_as_percent_of_the_clean": {"r²SCAN": 9, "PBEsol": 9, "LAK": 9}, "agreement": "All 3 methods with a value have it raise the resistance, by 9%.", "in_r²SCAN": {"guest's_neighbours_within_1.25_times_its_shortest_bonds_A": {"Rh": [2.66, 2.66, 2.66, 2.67, 2.67, 2.68, 2.68, 2.68, 2.69, 2.69, 2.71, 2.71]}, "widening_over_the_clean_boundary_A": 0.0, "grains'_slide_from_the_start_A": 0.0, "largest_change_in_a_distance_under_3.5_A_from_the_start_A": 0.05, "guest's_Bader_charge_e": 0.26}, "notes_on_the_results": {"doubts": ["In r²SCAN and PBEsol and LAK this cell or the clean one lacks the second, refined self-consistent run, so their difference is less sure."]}}, {"guests_per_nm2": 4.62, "guests'_spacing_along_their_rows_and_between_those_A": [2.7, 8.1], "doubts": ["Some of these results are doubtful; see the notes after them."], "results": {"r²SCAN": {"specific_resistance_fOhm_m2": 0.48, "conductance_per_fOhm_m2": 1.084, "perfect_crystal's_ballistic_conductance_per_fOhm_m2": 2.26, "percent_of_channels_reflected": 52.0, "program's_estimate_of_the_k_sum's_error_in_the_conductance_percent": 0.8}, "PBEsol": {"specific_resistance_fOhm_m2": 0.482, "conductance_per_fOhm_m2": 1.078, "perfect_crystal's_ballistic_conductance_per_fOhm_m2": 2.24, "percent_of_channels_reflected": 52.0, "program's_estimate_of_the_k_sum's_error_in_the_conductance_percent": 0.8}, "LAK": {"specific_resistance_fOhm_m2": 0.472, "conductance_per_fOhm_m2": 1.098, "perfect_crystal's_ballistic_conductance_per_fOhm_m2": 2.28, "percent_of_channels_reflected": 51.8, "program's_estimate_of_the_k_sum's_error_in_the_conductance_percent": 0.8}}, "clean_boundary's_specific_resistance_fOhm_m2": {"r²SCAN": 0.404, "PBEsol": 0.407, "LAK": 0.397}, "added_resistance_fOhm_m2": {"r²SCAN": 0.076, "PBEsol": 0.075, "LAK": 0.076}, "added_as_percent_of_the_clean": {"r²SCAN": 19, "PBEsol": 18, "LAK": 19}, "agreement": "All 3 methods with a value have it raise the resistance, by 18% to 19%.", "in_r²SCAN": {"guest's_neighbours_within_1.25_times_its_shortest_bonds_A": {"Rh": [2.65, 2.65, 2.66, 2.67, 2.67, 2.67, 2.67, 2.68, 2.7, 2.7], "Ru": [2.69, 2.69]}, "widening_over_the_clean_boundary_A": -0.01, "grains'_slide_from_the_start_A": 0.02, "largest_change_in_a_distance_under_3.5_A_from_the_start_A": 0.04, "guest's_Bader_charge_e": 0.24}, "notes_on_the_results": {"doubts": ["In r²SCAN and PBEsol and LAK this cell or the clean one lacks the second, refined self-consistent run, so their difference is less sure."]}}], "the_boundary": {"about": "In r²SCAN, for the clean boundary in the periodic bicrystal. A bond joins atoms within 3.24 Å. An atom is disturbed if its neighbours lie, as a root mean square, over a tenth of the shortest bond from their places in either grain.", "lattice_constants_A": [3.801, 3.801, 3.801], "energy_J_m2": 1.179, "excess_volume_A3_per_A2": 0.27, "repeat's_area_A2": 21.7, "the_boundary's_plane_is": "a glide plane", "disturbed_atoms_per_nm2": 36.9, "net_bonds_missing_per_nm2": 27.7, "shortest_distances_A": {"bicrystal": {"Rh–Rh": 2.49}, "bulk": {"Rh–Rh": 2.69}}}, "structure_at_4.62_guests_per_nm2": {"guest's_place_among_the_atoms_between_counted_from_0": 9, "repeat_in_the_plane_A": [[2.6874, 0.0, 0.0], [0.0, 8.0623, 0.0]], "lower_crystal": {"fills_the_heights_below_A": 2.675, "vectors_A": [[-2.6874, 0.0, 0.0], [0.0, -8.0623, 0.0], [1.3437, 2.2395, 0.6334]], "atoms_A": [["Rh", 2.015, 6.046, 6.159]]}, "atoms_between_A": [["Rh", 0.671, 2.909, 2.989], ["Rh", 2.015, 5.153, 3.622], ["Rh", 0.671, 7.395, 4.263], ["Rh", 2.015, 1.576, 4.897], ["Rh", 0.671, 3.817, 5.523], ["Rh", 2.015, 6.058, 6.172], ["Rh", 0.671, 0.199, 6.812], ["Rh", 2.015, 2.468, 7.413], ["Rh", 0.671, 4.739, 8.07], ["Ru", 2.015, 6.939, 8.701], ["Rh", 0.671, 1.103, 9.291], ["Rh", 2.015, 3.375, 9.939], ["Rh", 0.671, 5.566, 10.597], ["Rh", 2.015, 7.889, 11.185], ["Rh", 0.671, 1.994, 11.76], ["Rh", 2.015, 6.034, 12.844], ["Rh", 0.671, 3.875, 13.398], ["Rh", 2.015, 1.54, 13.99], ["Rh", 0.671, 7.416, 14.662], ["Rh", 2.015, 5.163, 15.308], ["Rh", 0.671, 2.922, 15.918], ["Rh", 2.015, 0.696, 16.545], ["Rh", 0.671, 6.52, 17.192], ["Rh", 2.015, 4.265, 17.818], ["Rh", 0.671, 2.035, 18.45], ["Rh", 2.015, 7.862, 19.091], ["Rh", 0.671, 5.617, 19.706], ["Rh", 2.015, 3.379, 20.352], ["Rh", 0.671, 1.139, 20.981], ["Rh", 2.015, 6.956, 21.618]], "upper_crystal": {"fills_the_heights_above_A": 21.932, "vectors_A": [[2.6874, 0.0, 0.0], [0.0, 8.0623, 0.0], [-1.3437, -2.2395, 0.6334]], "atoms_A": [["Rh", 0.671, 2.035, 18.448]]}}, "run_times": ["r²SCAN relaxation between two leads, in our DFT code (52 atoms): 14 s on one H200.", "r²SCAN relaxation of a bicrystal and its third vector, in our DFT code, 4 runs (76 to 152 atoms): 35 to 144 s each on 32 vCPUs (AMD EPYC, Intel Xeon).", "r²SCAN relaxation between two leads, in our DFT code, 3 runs (52 to 208 atoms): 153 to 808 s each on 32 vCPUs (AMD EPYC 9755, Intel Xeon).", "r²SCAN transmission in our DFT code, 2 runs (78 to 312 atoms): 41 to 385 s each on one H100.", "PBEsol transmission in our DFT code (312 atoms): 382 s on one H100.", "LAK transmission in our DFT code (312 atoms): 416 s on one H100.", "PBEsol transmission in our DFT code, 3 runs (78 to 156 atoms): 831 to 2,109 s each on 32 vCPUs (AMD EPYC 9755, Intel Xeon).", "LAK transmission in our DFT code, 3 runs (78 to 156 atoms): 751 to 2,571 s each on 32 vCPUs (AMD EPYC, Intel Xeon).", "r²SCAN transmission in our DFT code, 2 runs (78 to 156 atoms): 661 to 2,253 s each on 32 vCPUs (AMD EPYC, AMD EPYC 9755).", "r²SCAN relaxation of a bicrystal and its third vector, in our DFT code, 2 runs (38 atoms): 23 to 92 s each on 16 vCPUs (AMD EPYC, Intel Xeon)."]}